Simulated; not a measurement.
{"formula": "Hf5Mn4Pt", "space_group": "P4/mmm", "property": "magnetocrystalline anisotropy and orbital moments", "method": {"name": "r²SCAN with spin–orbit coupling, in the projected form, by second variation, summed by tetrahedra", "program": "dft", "known_error": "On 20 ferromagnetic metals in our tests, given their measured structures and orders, it had the measured easy direction for 16 and the anisotropy constant within a factor of two for 10, but another order can reverse its sign. r²SCAN has no unique form for spins that can tilt. On 60 random magnets with small cells, in the DFT code but with smearing, older PAW data and coarser k-meshes, the spin–orbit part in its multicollinear form, which we trust less, differed from the projected form's by a median of 21%, and had the other sign for 6. In the projected form, second variation came within 10% of self-consistent runs for 56 of the 58 of those that had both."}, "notes": ["With so heavy an element, second variation can be a third off a self-consistent result.", "The anisotropy is for 0 K, and includes the dipolar energy. We haven't tested the orbital moments against measurements.", "The remaining notes are on the crystal's structure and ground state.", "r²SCAN can give a metal moments that are too large, or that the real one lacks, and can choose the wrong order.", "r²SCAN's large moments on Mn made several metals' volumes over 5% too large in our tests."], "caution": "The crystal's structure or ground state is in some doubt; see the notes after the results.", "values": {"anisotropy_constant_MJ_per_m3": 2.12, "anisotropy_energy_meV_per_magnetic_atom": 1.1, "easy_axis": "c", "direction_is_clear_of_the_k_point_error": true, "orbital_moments_μB": {"spins along c": {"Hf2": -0.031, "Hf3": -0.003, "Mn1": -0.04, "Mn2": 0.005}, "spins along a": {"Hf2": -0.032, "Hf3": -0.005, "Mn1": -0.033, "Mn2": 0.006}}}, "structure": {"cell": {"a": 3.217, "c": 16.189}, "sites": [["Hf", "1a", 0, 0, 0], ["Hf", "2g", 0, 0, 0.208], ["Hf", "2g", 0, 0, 0.3948], ["Mn", "2h", 0.5, 0.5, 0.1026], ["Mn", "2h", 0.5, 0.5, 0.304], ["Pt", "1d", 0.5, 0.5, 0.5]], "relaxed_in": "r²SCAN", "starting_structure": "a calculated one from the Alexandria database"}, "ground_state": {"method": "r²SCAN", "program": "dft", "energy_above_hull_meV_per_atom": 122, "magnetic_order": "antiferromagnetic"}, "notes_on_the_results": {"notes": ["In the calculated order, spins are parallel out to 3.22 Å, and opposed in all of the Mn1–Mn1 pairs at 3.32 Å and in none at 4.55 Å. An element's sites are numbered as they come in the structure. The real crystal's pattern can be another.", "Spin–orbit coupling is added to the collinear state by second variation. In r²SCAN the spin moments within atomic spheres are Hf2 ±0.23, Mn1 ±3.01 μB.", "The easy axis is c. Spins at right angles to it, along a, cost 1.11 meV per magnetic atom more, so K = 2.12 MJ/m³, to within about 0.14 from the k-points and how they are summed.", "In meV per magnetic atom, the energy along a less that along c is made of +1.03 from spin–orbit coupling in second variation with smearing, +0.15 from removing the smearing and −0.07 from the dipolar fields between the atoms (without a sample's shape). Half the change in each element's spin–orbit energy is Hf +0.84, Mn −0.07, Pt −0.06. That splits what two elements cause together equally between them, and would add up to the first part if second order were exact.", "Orbital moments are means over a site's atoms, projected on orthogonalised (Löwdin) atomic orbitals, in second variation, and positive where parallel to the atom's spin.", "The dipolar part is summed over the spin density of the run without spin–orbit coupling. It leaves out each atom's field on itself, taking an atom to be all the points that lie nearest to it.", "In its projected form, r²SCAN sees the spin density only along the direction that is being tested, so a tilt of the spins away from that direction has no exchange field.", "The finest k-mesh has 7,776 points. The directions' energies are summed on it by tetrahedra, which have no smearing but converge more slowly with the k-mesh. The density, the spin and orbital moments and the elements' shares have a Gaussian smearing of 0.1 eV. The PAW data and the cutoff, of 627 eV, are the defaults of the DFT code.", "The remaining notes are on the crystal's structure and ground state.", "Against the structure on which the magnetic orders were first compared, the lowest one's relaxation strains the crystal by up to 1.9% and shifts atoms by up to 0.11 Å."]}, "run_times": {"this_property": ["r²SCAN single point (10 atoms, 288 k-points, spin-polarised): 2.1 min on 8 vCPUs (Intel Xeon).", "NumPy and SciPy, dipolar sum over the spin density: 8 s on 8 vCPUs (Intel Xeon).", "r²SCAN single point with force-theorem magnetic anisotropy, continued from the converged state, 2 runs (10 atoms, 288 k-points, spin-polarised): 11 min (2,304-point k-mesh for the non-self-consistent bands) and 28 min (7,776-point k-mesh for the non-self-consistent bands) on 8 vCPUs (Intel Xeon).", "Together these used 5.6 vCPU-hours."]}}